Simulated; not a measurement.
{"formula": "Bi7Ta3O18", "space_group": "C2/m", "property": "dielectric response", "method": {"name": "r²SCAN perturbation theory, at 0 K", "program": "dft", "known_error": "In our tests of r²SCAN on salts of Pb or Bi, without spin–orbit coupling, no electronic permittivity under 10 was compared with a measurement."}, "notes": ["The indices and the reflectance, at normal incidence, hold well below the gap and above the vibrations, and the polarisability is by Clausius and Mossotti's relation. A single permittivity is a mean over directions, and the single index and the reflectance follow from the mean electronic permittivity. The principal indices are listed lowest first, and the birefringence is their spread.", "Tensors have x along a and y in the plane of a and b, and a Born tensor is that of the atom at its site's listed position, with a row for each direction of the field. An element's sites are numbered in the structure's order.", "The listed frequencies are harmonic, at Γ and transverse, with each degenerate set given once, and a negative one is imaginary. Stability away from Γ wasn't calculated.", "The remaining notes are on the crystal's structure and ground state.", "With spin–orbit coupling a gap in r²SCAN is usually too narrow, so it needn't be nearer the real one than the gap without."], "caution": "Some of these results are doubtful; see the notes after them.", "structure": {"cell": {"a": 32.29, "b": 7.612, "c": 6.66, "beta": 93.68}, "sites": [["Bi", "4i", 0.0514, 0, 0.1481], ["Bi", "4i", 0.1467, 0, 0.8189], ["Bi", "4i", 0.2482, 0, 0.5236], ["Bi", "4i", 0.3387, 0, 0.1873], ["Bi", "4i", 0.4441, 0, 0.9041], ["Bi", "8j", 0.1454, 0.2476, 0.3386], ["Ta", "4e", 0.25, 0.25, 0], ["Ta", "8j", 0.0563, 0.2498, 0.6154], ["O", "4h", 0, 0.2228, 0.5], ["O", "4i", 0.0686, 0, 0.5549], ["O", "4i", 0.1159, 0, 0.1639], ["O", "4i", 0.1689, 0, 0.5078], ["O", "4i", 0.2652, 0, 0.9594], ["O", "4i", 0.3169, 0, 0.5115], ["O", "4i", 0.3811, 0, 0.9289], ["O", "4i", 0.4516, 0, 0.3316], ["O", "8j", 0.0515, 0.1981, 0.8923], ["O", "8j", 0.0719, 0.2887, 0.3142], ["O", "8j", 0.1191, 0.2904, 0.642], ["O", "8j", 0.1902, 0.2038, 0.921], ["O", "8j", 0.2396, 0.2012, 0.2851]], "relaxed_in": "r²SCAN", "starting_structure": "a calculated one from the Materials Project"}, "values": {"static_permittivity": null, "electronic_permittivity": 5.73, "ionic_permittivity": null, "refractive_index": 2.39, "principal_refractive_indices": [2.324, 2.424, 2.432], "birefringence": 0.108, "reflectance_below_the_gap": 0.169, "electronic_polarisability_Å3_per_formula_unit": 59.7, "static_permittivity_tensor": null, "electronic_permittivity_tensor": [[5.49, 0, 0.2], [0, 5.88, 0], [0.2, 0, 5.82]], "born_charges_e": [{"site": "Bi1", "mean": 4.57, "tensor": [[3.56, 0, 0.24], [0, 4.9, 0], [0.46, 0, 5.26]]}, {"site": "Bi2", "mean": 4.56, "tensor": [[3.77, 0, 0.35], [0, 4.78, 0], [0.19, 0, 5.12]]}, {"site": "Bi3", "mean": 4.77, "tensor": [[4.8, 0, 0.31], [0, 4.93, 0], [0.34, 0, 4.59]]}, {"site": "Bi4", "mean": 4.85, "tensor": [[4.18, 0, -0.17], [0, 5.08, 0], [0.02, 0, 5.31]]}, {"site": "Bi5", "mean": 4.1, "tensor": [[3.13, 0, 0.48], [0, 4.9, 0], [0.39, 0, 4.26]]}, {"site": "Bi6", "mean": 4.41, "tensor": [[3.83, 0.11, 0.36], [0.11, 5.14, 0.19], [0.63, 0.29, 4.25]]}, {"site": "Ta1", "mean": 7.93, "tensor": [[7.4, -0.07, -0.01], [-0.3, 8.09, -0.13], [0.26, -0.41, 8.3]]}, {"site": "Ta2", "mean": 7.78, "tensor": [[7.97, 0.32, 0.58], [-0.5, 8.06, 0.47], [-0.06, 0.33, 7.31]]}, {"site": "O1", "mean": -3.37, "tensor": [[-6.65, 0, -2.31], [0, -1.43, 0], [-1.75, 0, -2.03]]}, {"site": "O2", "mean": -3.44, "tensor": [[-1.94, 0, -0.06], [0, -5.92, 0], [-0.06, 0, -2.46]]}, {"site": "O3", "mean": -2.78, "tensor": [[-2.92, 0, -0.07], [0, -2.79, 0], [-0.63, 0, -2.63]]}, {"site": "O4", "mean": -2.89, "tensor": [[-2.45, 0, -0.27], [0, -3.08, 0], [0.37, 0, -3.12]]}, {"site": "O5", "mean": -3.37, "tensor": [[-1.97, 0, -0.25], [0, -6.05, 0], [-0.39, 0, -2.1]]}, {"site": "O6", "mean": -2.98, "tensor": [[-3.48, 0, 0.3], [0, -2.66, 0], [-0.14, 0, -2.81]]}, {"site": "O7", "mean": -2.59, "tensor": [[-3.15, 0, 0.6], [0, -1.89, 0], [0.84, 0, -2.73]]}, {"site": "O8", "mean": -3.28, "tensor": [[-1.54, 0, -0.02], [0, -6.38, 0], [0.17, 0, -1.94]]}, {"site": "O9", "mean": -3.03, "tensor": [[-1.32, -0.05, -0.08], [-0.11, -2.77, 1.0], [0.56, 0.87, -4.99]]}, {"site": "O10", "mean": -2.98, "tensor": [[-2.42, -0.02, 0.3], [0.2, -2.87, 0.73], [-0.26, 0.63, -3.65]]}, {"site": "O11", "mean": -2.97, "tensor": [[-3.67, -0.49, -0.25], [-0.49, -2.53, -0.45], [-0.19, -0.37, -2.69]]}, {"site": "O12", "mean": -3.06, "tensor": [[-4.04, -0.61, -0.84], [-0.94, -3.24, -0.3], [-1.21, -0.37, -1.89]]}, {"site": "O13", "mean": -3.19, "tensor": [[-1.71, 0.1, 0.38], [-0.03, -3.03, 1.13], [0.5, 0.76, -4.84]]}], "infrared_active_frequencies_cm-1": [-15, 34, 39, 48, 48, 50, 57, 62, 62, 67, 69, 73, 74, 81, 84, 91, 102, 102, 112, 118, 118, 128, 129, 134, 136, 140, 148, 148, 157, 158, 167, 183, 187, 189, 197, 200, 210, 220, 226, 231, 233, 235, 242, 244, 246, 249, 251, 255, 283, 285, 293, 300, 308, 317, 320, 328, 335, 346, 357, 363, 382, 385, 397, 407, 423, 424, 443, 456, 464, 474, 482, 490, 506, 533, 548, 553, 562, 572, 600, 611, 648, 678, 857, 876], "permittivity_that_each_adds": null, "other_optical_frequencies_cm-1": [13, 28, 29, 45, 54, 56, 60, 63, 66, 68, 69, 86, 87, 94, 97, 100, 101, 108, 110, 112, 119, 123, 128, 128, 147, 150, 152, 159, 163, 163, 185, 189, 197, 211, 212, 214, 223, 233, 239, 246, 256, 258, 265, 275, 284, 287, 315, 315, 317, 326, 327, 334, 341, 347, 362, 384, 386, 389, 397, 410, 417, 430, 452, 456, 468, 482, 493, 495, 536, 548, 567, 586, 602, 603, 636, 641, 655, 730, 749, 853, 912], "highest_polar_longitudinal_frequency_cm-1": 877}, "ground_state": {"method": "r²SCAN", "program": "dft", "energy_above_hull_meV_per_atom": 4, "magnetic_order": "none"}, "notes_on_the_results": {"notes": ["The static permittivity is too unsure to count as a result. A polar vibration, at 15i cm⁻¹, is too near zero to tell whether the crystal would distort, since for such a vibration a real frequency under 20 cm⁻¹ can't be told from an imaginary one. From the electrons and the real vibrations alone, the static permittivity would be 111 along b, and from 32.6 to 102 in the plane of a and c, with a mean of 82.0.", "The lowest optical vibration's kinetic energy is 45% Bi, 28% O and 27% Ta, and the highest one's 100% O.", "By site, the lowest vibration's kinetic energy is 25% Bi6, 21% Ta1 and 11% O13.", "The structure's symmetry forbids piezoelectricity.", "The remaining notes are on the crystal's structure and ground state.", "The ground state's band edges weren't searched for again with spin–orbit coupling, so its gap with that may be too wide.", "Without spin–orbit coupling, a wide gap in r²SCAN of an oxide of Bi is typically within about 10% of the measured edge of absorption."]}, "run_times": {"this_property": ["r²SCAN DFPT Γ-point phonons, permittivity and Born charges with their ground state (56 atoms, 25 k-points, further k-points of its own for the field's response): 9.6 min on 16 vCPUs (AMD EPYC)."]}}